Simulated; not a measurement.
{"formula": "Na2BaSi2O6", "space_group": "P2_1", "property": "band gap under pressure", "method": {"name": "r²SCAN, from cells of slightly less and more volume with the shape and atoms relaxed, at 0 K", "program": "dft", "known_error": "In our tests of r²SCAN on nine mostly stiff crystals without moments, the gap's dE/d ln V was on average 1.0 eV from the measured one and its dE/dP 7 meV per GPa, though a soft crystal's error per GPa can be many times that."}, "notes": ["The remaining notes are on the crystal's structure and ground state.", "The gap in r²SCAN is typically 20 to 30% too narrow, by our tests."], "structure": {"cell": {"a": 5.708, "b": 4.77, "c": 11.366, "beta": 91.47}, "sites": [["Na", "2a", 0.1818, -0.0022, 0.4851], ["Na", "2a", 0.3006, 0.5, 0.3211], ["Ba", "2a", 0.2518, 1.0121, 0.0971], ["Si", "2a", 0.2206, 0.9488, 0.8042], ["Si", "2a", 0.3218, 0.4567, 0.652], ["O", "2a", 0.0128, 0.5282, 0.1276], ["O", "2a", 0.1739, 0.6247, 0.7549], ["O", "2a", 0.2248, 0.5182, 0.5214], ["O", "2a", 0.2532, 0.1224, 0.679], ["O", "2a", 0.4024, 0.002, 0.3221], ["O", "2a", 0.4572, 0.9756, 0.8826]], "relaxed_in": "r²SCAN", "starting_structure": "a measured one from the Crystallography Open Database"}, "values": {"gap_slope_with_pressure_meV_per_GPa": 76.1, "gap_slope_with_log_volume_eV": -4.66, "least_direct_gap_slope_with_log_volume_eV": -4.73, "hydrostatic_bulk_modulus_GPa": 61.2}, "ground_state": {"method": "r²SCAN", "program": "dft", "energy_above_hull_meV_per_atom": 8, "band_gap_eV": 5.03, "magnetic_order": "none"}, "notes_on_the_results": {"notes": ["With 2% less and more volume (steps of 0.02 in ln V), and the shape and atoms relaxed, the pressure changes by +1.29 and −1.16 GPa, which is a bulk modulus of 61.2 GPa. Each 1% of volume changes a by 0.47%, b by 0.33% and c by 0.19%, and the angles too.", "The r²SCAN gap changes by +91 meV when squeezed and by −95 meV when stretched, so dE/d ln V is −4.66 eV and dE/dP is 76.1 meV per GPa.", "The least direct gap changes by +94 meV when squeezed and by −95 meV when stretched, so its dE/d ln V is −4.73 eV and its dE/dP is 77.3 meV per GPa."]}, "run_times": {"this_property": ["r²SCAN relaxation in a fixed cell, 7 runs (22 atoms, 120 k-points): from 29 s (4 steps) to 52 s (7 steps) on 16 vCPUs (AMD EPYC), summing to 4.6 min.", "r²SCAN single point with band energies, 3 runs (22 atoms, 32 k-points): from 13 s (bands at 43 k-points) to 16 s (bands at 45 k-points) on 16 vCPUs (AMD EPYC), summing to 45 s.", "Together these used 85 vCPU-minutes."]}}